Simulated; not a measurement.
{"subject": "A step of wet etching: the Ge–Ge bond of Ge(SiH₃)₂(OH)–GeH₃, attacked in water by water, with 3 further water molecules", "context": "The cluster is a free molecule that stands for one site of SiGe, with no lattice to hold it. The etchant is met in rinses and every aqueous bath. Clusters and etchants are crossed systematically, so this needn't be a workable etch, and one step's rate isn't a film's etch rate.", "cluster_smiles": "[OH][Ge:1]([SiH3])([SiH3])[GeH3:2]", "etchant_smiles": "[OH2:3]", "numbered_atoms": "1 is the centre, 2 leaves it, and 3 or an atom like it attacks. Protons on N, O, S and halogens are free to move, so the names are of the starting forms.", "total_charge": 0, "method": {"search": "A learned potential (OrbMol-v2), with a correction for the solvent that we fitted to DFT, searched at random for the complexes, intermediates and saddles, with protons passing directly or by way of the other molecules. It kept only paths on which the named etchant breaks the named bond, though a water may bind the centre too, and which leave the cluster's other bonds whole. So an attack by another of the molecules, on another bond or on a capping group may be faster. Most of that search ran on a quicker network that we taught to copy the potential, which then refined the lowest. All structures are closed shells, so no path by way of radicals, or of the solid's own electrons and holes, was searched.", "structures_and_vibrations": "B3LYP-D4 in PySCF, in a C-PCM continuum of water with SMD's radii (but at least 2 Å for metals), then converged the lowest candidates, followed each saddle downhill to both its ends by relaxations in short steps, and gave the vibrations, by differences of its forces. Its basis is def2-SVP on H to F, and def2-TZVP on heavier atoms without the main groups' f functions, with diffuse functions on N, chalcogens and halogens. Every structure, vibration and energy here is from DFT or beyond. ", "energies": "Final energies are single points by PySCF, in the def2-TZVPD basis with density fitting, in SMD's continuum of water at 25 °C, with SMD18's radii for Br and I and at least 2 Å for each metal. Elements past Kr have def2's scalar-relativistic core potentials, and there is no other relativity, no spin–orbit coupling and no counterpoise correction. The second continuum is C-PCM, with 1.2 times the van der Waals radii (1.32 Å for H, and at least 2.4 Å for metals) and no surface tensions. The values in a vacuum are on the same structures. There most ions with two or more negative charges don't bind their last electrons, which only the basis holds in. CCSD(T) is a composite estimate of its basis limit in a vacuum, with ωB97M-V's solvation energy added: Hartree–Fock in quadruple zeta, MP2's correlation extrapolated from triple and quadruple zeta (both by PySCF), and Psi4's DLPNO-CCSD(T) less its local MP2 in triple zeta, with its normal cut-offs, but for a tight one on pairs and looser ones on triples. The bases are jun-cc-pV(n+d)Z for H, B to F and Al to Cl, cc-pwCVnZ for the d block, and aug-cc-pwCVnZ less its highest diffuse shell for the heavier p block, with core potentials from Cu on. The d block's outer cores and the heavier p block's d shells are correlated, and other cores are frozen. On 14 small reactions of ours, the local approximation was 0.014 eV (0.6% of their mean size) from canonical CCSD(T) on average, and at most 0.04 eV (3%), and bound every complex a little too weakly.", "charges_and_bond_orders": "Charges, Wiberg's bond orders (both in intrinsic atomic orbitals) and frontier levels are ωB97M-V's in SMD. Atoms are numbered by their lines in that point's own structure, and angles are in degrees.", "free_energies": "A free energy adds to each method's energy the zero-point and thermal terms of a rigid rotor and harmonic oscillator, with Grimme's free-rotor entropy for soft modes, at 1 mol/L. Each state is the lowest arrangement that was found for it, with no symmetry number or entropy of conformers, so values are for one bond. Changes of conformer and of hydrogen bonds, the moves of protons away from an intermediate's centre or within the reactants' and products' complexes, and a metal's uptake of water are all taken to be fast.", "barriers_and_rates": "The barrier is the largest rise in free energy along the path, from the separate reactants, their complex, or any intermediate that is reached before that rise's top. B3LYP-D4, with estimated thermal terms, judges which minima off the path are so reached. But where such a minimum seemed deep enough to raise the barrier, and its way in lay within about 30 kJ/mol of that top, ωB97M-V at 25 °C settles it for all methods. Every method's barrier is along the path that is lowest by ωB97M-V, which needn't be its own lowest. Rates are Eyring's, with no tunnelling or recrossing. The continuum is that of pure water at 25 °C at every temperature, which is a rough stand-in for a hot or concentrated bath, and its own entropy is counted in the energy. Bringing molecules together costs a gas's entropy here, so a barrier from the separate reactants probably grows too fast with temperature, by roughly 15 kJ/mol in 100 K, and these rates give no reliable activation energy."}, "known_errors": "These calculations missed their check against measurements, in every method. On 31 measured rates of molecules in water, ωB97M-V's barriers are 13 kJ/mol (17%) off on average, which is over a hundredfold in rate. It orders 49 of 53 clearly different pairs of molecules' rates rightly, but its differences are about as far off as the measured ones are large. Against 19 etch rates of Si, Ge and their compounds, each taken as one site's barrier, it's 27 kJ/mol (30%) off, and orders only 16 of 21 clear pairs rightly, so it doesn't predict selectivities. Its 22 activation energies are 30 kJ/mol (51%) too low on average. No molecule tested an oxidation, fluoride's attack on Si, or any bond of Si or Ge but Si–O, and nothing tested HfO₂, ZrO₂, a low-k film or any III–V compound but AlN. For bonds of Ge, ωB97M-V rightly makes SiGe slower than Si in TMAH, but with a barrier 40 kJ/mol (46%) too high. That of Ge in H₂O₂ is 57 (83%) too high, which wrongly makes it slower than Si there, though it really etches far faster. In our own tests, three new searches in place of the one, with an earlier and less thorough way of following them up, moved 102 barriers by 4 kJ/mol (6%) on average, 13 of them by over 10, and by at most 26. Converging and vibrating the structures again in a triple-zeta basis on every atom moved 21 smaller cases' barriers by 1.2 kJ/mol (1.4%) on average, and by at most 4. The forces leave out the grid's response. Adding it, on a finer grid, moved 34 structures' free energies by 0.3 kJ/mol on average (0.4% of a typical barrier), and by at most 3.", "separate_reactants": {"about": "The zero of every level is the cluster alone at 1 mol/L, and the etchant together with its waters at 13.8 mol/L, which is pure water's 55.3 shared among such clusters, each in the continuum.", "cluster": {"centre": "Ge2", "centre's_charge": 0.37, "centre's_neighbours": [{"atoms": "Ge2–Ge5", "group": "GeH₃, which leaves", "length_ang": 2.45, "bond_order": 0.95, "charge": 0.27}, {"atoms": "Ge2–O1", "group": "OH", "length_ang": 1.852, "bond_order": 0.73, "charge": -0.89, "hydrogen_bonds_accepted": 0, "angle_from_the_leaving_atom": 108}, {"atoms": "Ge2–Si3", "group": "SiH₃", "length_ang": 2.397, "bond_order": 0.97, "charge": 0.44, "angle_from_the_leaving_atom": 113}, {"atoms": "Ge2–Si4", "group": "SiH₃", "length_ang": 2.404, "bond_order": 0.96, "charge": 0.42, "angle_from_the_leaving_atom": 113}], "highest_filled_eV": -9.115, "lowest_empty_eV": 0.834}, "etchant_with_its_waters": {"molecules": "4 H₂O", "highest_filled_eV": -11.552}}, "mechanism": "associative: the centre takes a new group, and the bond breaks afterwards", "lowest_path_found": [{"point": "the reactants' complex", "molecules": "Ge₂Si₂H₁₀O + 4 H₂O", "free_energy_at_25_C_kJ_per_mol": {"ωB97M-V": 15.9, "PBE0-D3(BJ)": 10.6, "r²SCAN-D4": 12.1, "LC-ωPBE-D3(BJ)": 13.7, "ωB97M-V in C-PCM": 18.3}, "energy_without_thermal_terms_by_ωB97M-V_kJ_per_mol": -34.4, "centre": "Ge2", "centre's_charge": 0.35, "centre's_neighbours": [{"atoms": "Ge2–Ge5", "group": "GeH₃, which leaves", "length_ang": 2.451, "bond_order": 0.95, "charge": 0.26}, {"atoms": "Ge2–O1", "group": "OH", "length_ang": 1.85, "bond_order": 0.73, "charge": -0.85, "hydrogen_bonds_accepted": 1, "angle_from_the_leaving_atom": 108}, {"atoms": "Ge2–Si3", "group": "SiH₃", "length_ang": 2.402, "bond_order": 0.96, "charge": 0.43, "angle_from_the_leaving_atom": 112}, {"atoms": "Ge2–Si4", "group": "SiH₃", "length_ang": 2.396, "bond_order": 0.97, "charge": 0.44, "angle_from_the_leaving_atom": 113}]}, {"point": "saddle 1", "what": "Between the two ends of its descents, Ge2–O6 forms and H26 moves from O6 to O9.", "unstable_mode_per_cm": "482i", "that_mode_mostly_changes": ["O6–H26", "O9–H26"], "free_energy_at_25_C_kJ_per_mol": {"ωB97M-V": 131.9, "PBE0-D3(BJ)": 121.4, "r²SCAN-D4": 112.7, "LC-ωPBE-D3(BJ)": 136.5, "ωB97M-V in C-PCM": 136.4}, "energy_without_thermal_terms_by_ωB97M-V_kJ_per_mol": 87.5, "note": "By ωB97M-V, with the thermal terms, it lies under a neighbouring minimum, and so is no barrier from that side.", "centre": "Ge2", "centre's_charge": 0.52, "centre's_neighbours": [{"atoms": "Ge2–Ge5", "group": "GeH₃, which leaves", "length_ang": 2.588, "bond_order": 0.78, "charge": 0.06}, {"atoms": "Ge2–O1", "group": "OH", "length_ang": 2.034, "bond_order": 0.44, "charge": -0.9, "hydrogen_bonds_accepted": 1, "angle_from_the_leaving_atom": 165}, {"atoms": "Ge2–Si3", "group": "SiH₃", "length_ang": 2.401, "bond_order": 0.95, "charge": 0.42, "angle_from_the_leaving_atom": 100}, {"atoms": "Ge2–Si4", "group": "SiH₃", "length_ang": 2.411, "bond_order": 0.94, "charge": 0.4, "angle_from_the_leaving_atom": 94}, {"atoms": "Ge2–O6", "group": "OH", "length_ang": 1.974, "bond_order": 0.52, "charge": -0.76, "hydrogen_bonds_accepted": 1, "angle_from_the_leaving_atom": 87}], "other_changing_bonds": [{"atoms": "O6–H26", "length_ang": 1.266, "bond_order": 0.37}, {"atoms": "O9–H26", "length_ang": 1.16, "bond_order": 0.47}]}, {"point": "intermediate 1", "what": "an adduct", "molecules": "Ge₂Si₂H₁₁O₂⁻ + H₃O⁺ + 2 H₂O", "free_energy_at_25_C_kJ_per_mol": {"ωB97M-V": 135.0, "PBE0-D3(BJ)": 124.8, "r²SCAN-D4": 116.3, "LC-ωPBE-D3(BJ)": 140.4, "ωB97M-V in C-PCM": 139.2}, "energy_without_thermal_terms_by_ωB97M-V_kJ_per_mol": 87.0, "centre": "Ge2", "centre's_charge": 0.55, "centre's_neighbours": [{"atoms": "Ge2–Ge5", "group": "GeH₃, which leaves", "length_ang": 2.627, "bond_order": 0.73, "charge": 0.01}, {"atoms": "Ge2–O1", "group": "OH", "length_ang": 1.927, "bond_order": 0.58, "charge": -0.8, "hydrogen_bonds_accepted": 1, "angle_from_the_leaving_atom": 87}, {"atoms": "Ge2–Si3", "group": "SiH₃", "length_ang": 2.407, "bond_order": 0.94, "charge": 0.39, "angle_from_the_leaving_atom": 91}, {"atoms": "Ge2–Si4", "group": "SiH₃", "length_ang": 2.396, "bond_order": 0.95, "charge": 0.41, "angle_from_the_leaving_atom": 96}, {"atoms": "Ge2–O6", "group": "OH", "length_ang": 2.035, "bond_order": 0.43, "charge": -0.9, "hydrogen_bonds_accepted": 1, "angle_from_the_leaving_atom": 166}]}, {"point": "saddle 2", "what": "Between the two ends of its descents, Ge2–Ge5 breaks.", "unstable_mode_per_cm": "40i", "that_mode_mostly_changes": ["Ge2–Ge5"], "free_energy_at_25_C_kJ_per_mol": {"ωB97M-V": 145.2, "PBE0-D3(BJ)": 141.4, "r²SCAN-D4": 135.9, "LC-ωPBE-D3(BJ)": 158.8, "ωB97M-V in C-PCM": 152.9}, "energy_without_thermal_terms_by_ωB97M-V_kJ_per_mol": 96.9, "centre": "Ge2", "centre's_charge": 0.82, "centre's_neighbours": [{"atoms": "Ge2–Ge5", "group": "GeH₃, which leaves", "length_ang": 3.753, "bond_order": 0.06, "charge": -0.38}, {"atoms": "Ge2–O1", "group": "OH", "length_ang": 1.859, "bond_order": 0.66, "charge": -0.81, "hydrogen_bonds_accepted": 1, "angle_from_the_leaving_atom": 63}, {"atoms": "Ge2–Si3", "group": "SiH₃", "length_ang": 2.405, "bond_order": 0.94, "charge": 0.41, "angle_from_the_leaving_atom": 73}, {"atoms": "Ge2–Si4", "group": "SiH₃", "length_ang": 2.409, "bond_order": 0.94, "charge": 0.43, "angle_from_the_leaving_atom": 89}, {"atoms": "Ge2–O8", "group": "OH", "length_ang": 1.837, "bond_order": 0.74, "charge": -0.83, "hydrogen_bonds_accepted": 1, "angle_from_the_leaving_atom": 156}]}, {"point": "intermediate 2", "what": "an intermediate with the bond broken and a new group on the centre", "molecules": "GeSi₂H₈O₂ + GeH₃⁻ + H₃O⁺ + 2 H₂O", "free_energy_at_25_C_kJ_per_mol": {"ωB97M-V": 141.4, "PBE0-D3(BJ)": 137.6, "r²SCAN-D4": 131.0, "LC-ωPBE-D3(BJ)": 157.2, "ωB97M-V in C-PCM": 150.3}, "energy_without_thermal_terms_by_ωB97M-V_kJ_per_mol": 90.9, "centre": "Ge2", "centre's_charge": 0.81, "centre's_neighbours": [{"atoms": "Ge2–Ge5", "group": "GeH₃, which leaves", "length_ang": 4.17, "bond_order": 0, "charge": -0.36}, {"atoms": "Ge2–O1", "group": "OH", "length_ang": 1.835, "bond_order": 0.74, "charge": -0.83, "hydrogen_bonds_accepted": 1, "angle_from_the_leaving_atom": 64}, {"atoms": "Ge2–Si3", "group": "SiH₃", "length_ang": 2.414, "bond_order": 0.94, "charge": 0.44, "angle_from_the_leaving_atom": 81}, {"atoms": "Ge2–Si4", "group": "SiH₃", "length_ang": 2.399, "bond_order": 0.96, "charge": 0.45, "angle_from_the_leaving_atom": 154}, {"atoms": "Ge2–O8", "group": "OH", "length_ang": 1.852, "bond_order": 0.7, "charge": -0.81, "hydrogen_bonds_accepted": 1, "angle_from_the_leaving_atom": 61}]}, {"point": "saddle 3", "what": "Between the two ends of its descents, H25 moves from O9 to O8.", "unstable_mode_per_cm": "488i", "that_mode_mostly_changes": ["O9–H25", "O8–H25"], "free_energy_at_25_C_kJ_per_mol": {"ωB97M-V": 135.6, "PBE0-D3(BJ)": 129.7, "r²SCAN-D4": 122.6, "LC-ωPBE-D3(BJ)": 147.3, "ωB97M-V in C-PCM": 138.5}, "energy_without_thermal_terms_by_ωB97M-V_kJ_per_mol": 103.1, "note": "By ωB97M-V, with the thermal terms, it lies under a neighbouring minimum, and so is no barrier from that side.", "centre": "Ge2", "centre's_charge": 0.81, "centre's_neighbours": [{"atoms": "Ge2–Ge5", "group": "GeH₃, which leaves", "length_ang": 4.237, "bond_order": 0, "charge": -0.33}, {"atoms": "Ge2–O1", "group": "OH", "length_ang": 1.83, "bond_order": 0.75, "charge": -0.83, "hydrogen_bonds_accepted": 1, "angle_from_the_leaving_atom": 91}, {"atoms": "Ge2–Si3", "group": "SiH₃", "length_ang": 2.398, "bond_order": 0.95, "charge": 0.46, "angle_from_the_leaving_atom": 148}, {"atoms": "Ge2–Si4", "group": "SiH₃", "length_ang": 2.409, "bond_order": 0.94, "charge": 0.45, "angle_from_the_leaving_atom": 70}, {"atoms": "Ge2–O8", "group": "OH₂", "length_ang": 1.878, "bond_order": 0.64, "charge": -0.73, "hydrogen_bonds_accepted": 0, "angle_from_the_leaving_atom": 46}], "other_changing_bonds": [{"atoms": "O8–H25", "length_ang": 1.159, "bond_order": 0.47}, {"atoms": "O9–H25", "length_ang": 1.268, "bond_order": 0.37}], "other_imaginary_modes_counted_as_real_per_cm": ["3i"]}, {"point": "intermediate 3", "what": "an intermediate with the bond broken and a new group on the centre", "molecules": "GeSi₂H₉O₂⁺ + GeH₃⁻ + 3 H₂O", "free_energy_at_25_C_kJ_per_mol": {"ωB97M-V": 134.8, "PBE0-D3(BJ)": 131.3, "r²SCAN-D4": 124.6, "LC-ωPBE-D3(BJ)": 146.6, "ωB97M-V in C-PCM": 136.2}, "energy_without_thermal_terms_by_ωB97M-V_kJ_per_mol": 95.3, "centre": "Ge2", "centre's_charge": 0.8, "centre's_neighbours": [{"atoms": "Ge2–Ge5", "group": "GeH₃, which leaves", "length_ang": 4.192, "bond_order": 0, "charge": -0.29}, {"atoms": "Ge2–O1", "group": "OH₂", "length_ang": 1.911, "bond_order": 0.59, "charge": -0.69, "hydrogen_bonds_accepted": 0, "angle_from_the_leaving_atom": 46}, {"atoms": "Ge2–Si3", "group": "SiH₃", "length_ang": 2.409, "bond_order": 0.94, "charge": 0.45, "angle_from_the_leaving_atom": 68}, {"atoms": "Ge2–Si4", "group": "SiH₃", "length_ang": 2.399, "bond_order": 0.95, "charge": 0.47, "angle_from_the_leaving_atom": 148}, {"atoms": "Ge2–O6", "group": "OH", "length_ang": 1.808, "bond_order": 0.8, "charge": -0.84, "hydrogen_bonds_accepted": 1, "angle_from_the_leaving_atom": 91}]}, {"point": "saddle 4", "what": "Between the two ends of its descents, H24 moves from O8 to Ge5.", "unstable_mode_per_cm": "510i", "that_mode_mostly_changes": ["Ge5–H24", "O8–H24"], "free_energy_at_25_C_kJ_per_mol": {"ωB97M-V": 131.9, "PBE0-D3(BJ)": 127.1, "r²SCAN-D4": 118.7, "LC-ωPBE-D3(BJ)": 141.8, "ωB97M-V in C-PCM": 132.6}, "energy_without_thermal_terms_by_ωB97M-V_kJ_per_mol": 103.7, "note": "By ωB97M-V, with the thermal terms, it lies under a neighbouring minimum, and so is no barrier from that side.", "centre": "Ge2", "centre's_charge": 0.8, "centre's_neighbours": [{"atoms": "Ge2–Ge5", "group": "GeH₃, which leaves", "length_ang": 4.224, "bond_order": 0, "charge": -0.2}, {"atoms": "Ge2–O1", "group": "OH", "length_ang": 1.827, "bond_order": 0.76, "charge": -0.83, "hydrogen_bonds_accepted": 1, "angle_from_the_leaving_atom": 91}, {"atoms": "Ge2–Si3", "group": "SiH₃", "length_ang": 2.408, "bond_order": 0.94, "charge": 0.45, "angle_from_the_leaving_atom": 72}, {"atoms": "Ge2–Si4", "group": "SiH₃", "length_ang": 2.399, "bond_order": 0.95, "charge": 0.47, "angle_from_the_leaving_atom": 147}, {"atoms": "Ge2–O8", "group": "OH₂", "length_ang": 1.882, "bond_order": 0.63, "charge": -0.72, "hydrogen_bonds_accepted": 0, "angle_from_the_leaving_atom": 42}], "other_changing_bonds": [{"atoms": "Ge5–H24", "length_ang": 1.957, "bond_order": 0.41}, {"atoms": "O8–H24", "length_ang": 1.143, "bond_order": 0.49}], "other_imaginary_modes_counted_as_real_per_cm": ["4i"]}, {"point": "the products' complex", "molecules": "GeSi₂H₈O₂ + GeH₄ + 3 H₂O", "free_energy_at_25_C_kJ_per_mol": {"ωB97M-V": 17.1, "PBE0-D3(BJ)": 29.9, "r²SCAN-D4": 21.7, "LC-ωPBE-D3(BJ)": 17.9, "ωB97M-V in C-PCM": 23.0}, "energy_without_thermal_terms_by_ωB97M-V_kJ_per_mol": -19.0, "centre": "Ge2", "centre's_charge": 0.83, "centre's_neighbours": [{"atoms": "Ge2–Ge5", "group": "GeH₄, which leaves", "length_ang": 4.193, "bond_order": 0, "charge": 0.4}, {"atoms": "Ge2–O1", "group": "OH", "length_ang": 1.846, "bond_order": 0.72, "charge": -0.84, "hydrogen_bonds_accepted": 1}, {"atoms": "Ge2–Si3", "group": "SiH₃", "length_ang": 2.411, "bond_order": 0.94, "charge": 0.41}, {"atoms": "Ge2–Si4", "group": "SiH₃", "length_ang": 2.404, "bond_order": 0.95, "charge": 0.43}, {"atoms": "Ge2–O9", "group": "OH", "length_ang": 1.819, "bond_order": 0.76, "charge": -0.85, "hydrogen_bonds_accepted": 1}]}], "barrier": {"at_25_C_kJ_per_mol": {"ωB97M-V": 145.2, "PBE0-D3(BJ)": 141.4, "r²SCAN-D4": 135.9, "LC-ωPBE-D3(BJ)": 158.8, "ωB97M-V in C-PCM": 152.9}, "range_over_the_methods_kJ_per_mol": 22.9, "that_range_as_percent_of_ωB97M-V's_barrier": 16, "by_ωB97M-V_it_runs": "from the separate reactants to saddle 2", "its_parts_by_ωB97M-V_kJ_per_mol": {"energy_in_a_vacuum": 130.7, "the_continuum": -33.8, "zero_point_energy": 1.7, "thermal_enthalpy": -3.1, "minus_T_times_entropy": 49.8}, "the_same_rise_by_the_structures'_B3LYP-D4_kJ_per_mol": 149.9}, "rates": [{"celsius": 25, "barrier_by_ωB97M-V_kJ_per_mol": 145.2, "log10_of_the_rate_per_second_in_pure_water": {"ωB97M-V": -12.7, "PBE0-D3(BJ)": -12.0, "r²SCAN-D4": -11.0, "LC-ωPBE-D3(BJ)": -15.0, "ωB97M-V in C-PCM": -14.0}}, {"celsius": 80, "barrier_by_ωB97M-V_kJ_per_mol": 154.8, "log10_of_the_rate_per_second_in_pure_water": {"ωB97M-V": -10.0, "PBE0-D3(BJ)": -9.5, "r²SCAN-D4": -8.7, "LC-ωPBE-D3(BJ)": -12.0, "ωB97M-V in C-PCM": -11.2}}, {"celsius": 160, "barrier_by_ωB97M-V_kJ_per_mol": 168.9, "log10_of_the_rate_per_second_in_pure_water": {"ωB97M-V": -7.4, "PBE0-D3(BJ)": -6.9, "r²SCAN-D4": -6.3, "LC-ωPBE-D3(BJ)": -9.0, "ωB97M-V in C-PCM": -8.3}}], "another_path": {"mechanism": "direct: no adduct of the new group was found to lie on the path", "points": ["the reactants' complex", {"point": "saddle 5", "what": "Between the two ends of its descents, Ge2–O6 forms and Ge2–Ge5 breaks.", "unstable_mode_per_cm": "23i", "that_mode_mostly_changes": ["Ge2–Ge5"], "free_energy_at_25_C_kJ_per_mol": {"ωB97M-V": 145.3, "PBE0-D3(BJ)": 143.9, "r²SCAN-D4": 138.9, "LC-ωPBE-D3(BJ)": 158.9, "ωB97M-V in C-PCM": 149.9}, "energy_without_thermal_terms_by_ωB97M-V_kJ_per_mol": 99.9, "centre": "Ge2", "centre's_charge": 0.79, "centre's_neighbours": [{"atoms": "Ge2–Ge5", "group": "GeH₃, which leaves", "length_ang": 3.665, "bond_order": 0.08, "charge": -0.36}, {"atoms": "Ge2–O1", "group": "OH", "length_ang": 1.825, "bond_order": 0.77, "charge": -0.82, "hydrogen_bonds_accepted": 1, "angle_from_the_leaving_atom": 158}, {"atoms": "Ge2–Si3", "group": "SiH₃", "length_ang": 2.403, "bond_order": 0.95, "charge": 0.44, "angle_from_the_leaving_atom": 76}, {"atoms": "Ge2–Si4", "group": "SiH₃", "length_ang": 2.406, "bond_order": 0.94, "charge": 0.46, "angle_from_the_leaving_atom": 83}, {"atoms": "Ge2–O6", "group": "OH₂", "length_ang": 1.928, "bond_order": 0.55, "charge": -0.7, "hydrogen_bonds_accepted": 0, "angle_from_the_leaving_atom": 62}]}, "intermediate 3", "saddle 4", "the products' complex"], "barrier_at_25_C_kJ_per_mol": {"ωB97M-V": 145.3, "PBE0-D3(BJ)": 143.9, "r²SCAN-D4": 138.9, "LC-ωPBE-D3(BJ)": 158.9, "ωB97M-V in C-PCM": 149.9}}, "net_reaction": {"about": "That bond's reaction with the neutral reagent, between separate molecules in the continuum with no explicit water, each at 1 mol/L but for water, which is pure. Against eight measured equilibria, ωB97M-V's net reactions are 28 kJ/mol (109%) too favourable for the four in which HF replaces a borate's OH, and 6 (47%) off on average for the rest.", "smiles": "O + [OH][Ge]([SiH3])([SiH3])[GeH3] >> [GeH4] + [OH][Ge]([OH])([SiH3])[SiH3]", "free_energy_at_25_C_kJ_per_mol": {"ωB97M-V": -8.3, "PBE0-D3(BJ)": 5.2, "r²SCAN-D4": -6.6, "LC-ωPBE-D3(BJ)": -2.9, "CCSD(T)": -1.5, "ωB97M-V in C-PCM": -11.4}, "energy_without_thermal_terms_by_ωB97M-V_kJ_per_mol": 10.2}, "other_saddles_or_held_points": {"about": "These are the structures' own B3LYP-D4 energies, with no thermal terms, above the reactants' complex. None is on the paths above.", "list": [{"between": ["the reactants' complex", "intermediate 2"], "is_a_saddle": false, "energy_kJ_per_mol": 146.8, "changing_bonds_ang": ["Ge–Ge 4.00"]}]}, "starts_in_the_search": 8953, "doubts": ["Some of these results are doubtful; see the notes after them."], "series": ["Ge(OH)–GeH₃, with SiH₃ or GeH₃ on the centre, in which what changes is the number of GeH₃ groups on the centre", "Ge(SiH₃)₂(OH)–GeH₃ with each etchant"], "structures_ang": {"the separate cluster": ["O 1.771 1.108 -0.641", "Ge 0.287 0.141 -0.099", "Si 0.921 -2.104 -0.653", "Si 0.048 0.493 2.266", "Ge -1.637 0.952 -1.382", "H 1.632 2.059 -0.512", "H 2.165 -2.480 0.067", "H -0.170 -3.029 -0.253", "H 1.152 -2.228 -2.116", "H 1.267 0.031 2.982", "H -0.153 1.938 2.547", "H -1.126 -0.265 2.771", "H -2.907 0.175 -0.982", "H -1.387 0.758 -2.891", "H -1.862 2.452 -1.104"], "the reactants' complex": ["O -1.037 0.681 0.845", "Ge -0.991 0.524 -0.997", "Si -2.959 -0.707 -1.615", "Si -0.983 2.814 -1.702", "Ge 1.064 -0.661 -1.613", "O 2.975 -0.070 1.684", "O 1.141 1.943 1.793", "O 1.595 -2.335 2.351", "O -1.048 -1.835 1.901", "H -1.050 -0.219 1.262", "H -2.922 -2.053 -0.986", "H -3.013 -0.865 -3.092", "H -4.182 0.003 -1.157", "H 0.197 3.508 -1.122", "H -0.904 2.877 -3.184", "H -2.219 3.504 -1.250", "H 2.306 0.209 -1.330", "H 1.183 -1.973 -0.812", "H 1.036 -0.999 -3.118", "H 2.108 -1.526 2.091", "H 3.234 -0.143 0.752", "H 0.318 1.501 1.447", "H 1.329 2.650 1.156", "H 1.927 -3.037 1.772", "H 2.334 0.688 1.704", "H -1.348 -2.419 1.188", "H -0.091 -2.061 2.034"], "saddle 1": ["O 1.674 -0.807 -1.174", "Ge -0.034 0.287 -1.017", "Si 0.139 1.035 -3.292", "Si -1.181 -1.770 -0.505", "Ge -1.981 1.787 -0.207", "O 1.127 1.292 0.224", "O -1.011 -0.102 3.217", "O 2.098 -2.170 1.018", "O 1.475 0.032 2.265", "H 2.447 -0.228 -1.253", "H 0.424 -0.086 -4.226", "H 1.262 2.008 -3.381", "H -1.105 1.719 -3.737", "H -1.174 -2.009 0.962", "H -2.600 -1.618 -0.930", "H -0.614 -2.973 -1.173", "H -2.539 1.411 1.205", "H -1.680 3.312 -0.084", "H -3.232 1.703 -1.132", "H 0.739 2.152 0.454", "H 0.561 -0.065 2.665", "H -1.537 0.435 2.598", "H -1.346 -1.005 3.092", "H 1.992 -1.698 0.126", "H 3.029 -2.432 1.072", "H 1.323 0.667 1.307", "H 1.743 -0.878 1.907"], "intermediate 1": ["O 1.363 0.983 0.088", "Ge 0.002 0.252 -1.064", "Si -1.506 -1.528 -0.474", "Si 0.029 1.137 -3.291", "Ge -1.635 2.056 -0.078", "O 1.434 -1.159 -1.378", "O -0.746 -0.054 3.257", "O 1.682 -2.597 0.772", "O 1.584 -0.441 2.122", "H 1.131 1.885 0.360", "H -2.877 -1.101 -0.868", "H -1.503 -1.730 0.998", "H -1.215 -2.835 -1.123", "H -1.374 1.353 -3.738", "H 0.717 2.458 -3.285", "H 0.714 0.264 -4.282", "H -1.044 3.478 0.194", "H -2.921 2.341 -0.916", "H -2.218 1.655 1.321", "H 2.295 -0.745 -1.545", "H 0.697 -0.341 2.598", "H -0.680 0.498 4.053", "H -1.266 0.477 2.628", "H 1.640 -2.095 -0.117", "H 2.542 -3.042 0.792", "H 1.526 0.210 1.284", "H 1.629 -1.378 1.692"], "saddle 2": ["O -1.033 -1.020 0.626", "Ge 0.437 -0.188 1.401", "Si 1.550 1.293 -0.132", "Si 1.640 -1.876 2.628", "Ge 1.049 -2.155 -1.736", "O -1.387 0.604 -2.975", "O -2.027 2.583 0.971", "O -0.454 0.966 2.518", "O -2.487 0.621 -0.624", "H -0.635 -1.601 -0.073", "H 2.789 0.646 -0.623", "H 1.900 2.537 0.603", "H 0.654 1.622 -1.263", "H 2.011 -1.341 3.962", "H 0.776 -3.071 2.785", "H 2.866 -2.226 1.870", "H 0.806 -3.497 -2.568", "H 0.699 -1.181 -2.969", "H 2.623 -2.104 -1.988", "H -0.645 -0.036 -2.933", "H -0.969 1.446 -3.217", "H -2.321 1.483 -0.094", "H -1.465 3.300 0.636", "H -0.928 0.517 3.236", "H -1.464 2.085 1.618", "H -1.926 -0.098 -0.113", "H -2.059 0.693 -1.546"], "intermediate 2": ["O -0.987 0.974 -0.935", "Ge -0.820 -0.847 -1.076", "Si 0.384 -1.391 -3.096", "Si -3.000 -1.679 -0.518", "Ge 2.691 1.260 -0.289", "O 1.929 1.207 2.985", "O -0.269 -0.035 2.543", "O 0.215 -1.341 0.378", "O -1.849 1.697 1.518", "H -0.126 1.415 -1.094", "H 0.958 -0.154 -3.675", "H -0.580 -1.993 -4.052", "H 1.448 -2.371 -2.776", "H -2.984 -3.159 -0.601", "H -3.984 -1.124 -1.479", "H -3.327 -1.245 0.862", "H 2.432 -0.222 -0.864", "H 3.851 1.582 -1.341", "H 1.533 1.919 -1.193", "H 2.295 1.296 2.058", "H 2.586 0.680 3.467", "H -0.078 -0.602 1.709", "H -0.921 0.694 2.216", "H 1.155 -1.147 0.198", "H -1.575 1.533 0.575", "H -1.590 2.612 1.710", "H 0.615 0.442 2.771"], "saddle 3": ["O 0.134 -2.014 -0.359", "Ge 1.000 -0.628 -1.181", "Si 3.312 -1.019 -0.679", "Si 0.048 -0.190 -3.350", "Ge -2.408 1.860 -0.794", "O -1.853 1.556 2.905", "O 0.542 -2.068 2.348", "O 0.576 0.868 -0.128", "O 0.588 0.602 2.284", "H -0.814 -2.053 -0.565", "H 3.440 -1.176 0.790", "H 3.745 -2.255 -1.374", "H 4.099 0.145 -1.151", "H -1.379 -0.586 -3.337", "H 0.797 -1.009 -4.335", "H 0.207 1.250 -3.655", "H -3.265 2.011 0.554", "H -2.893 3.237 -1.428", "H -3.474 0.941 -1.537", "H -2.315 1.696 2.054", "H -2.421 0.939 3.393", "H 0.407 -2.151 1.372", "H 1.403 -2.479 2.522", "H -0.358 1.247 -0.369", "H 0.602 0.744 1.025", "H -0.312 0.921 2.573", "H 0.593 -0.389 2.420"], "intermediate 3": ["O 0.414 1.241 -0.441", "Ge -1.189 0.268 -0.077", "Si -1.703 -0.760 -2.194", "Si -2.546 1.873 1.080", "Ge 2.267 -0.501 -2.322", "O -0.688 -0.944 1.168", "O 0.637 0.160 3.276", "O 1.644 2.054 1.645", "O 0.786 -2.960 0.119", "H 1.093 0.709 -1.071", "H -0.842 -1.947 -2.392", "H -1.487 0.245 -3.261", "H -3.131 -1.161 -2.148", "H -3.820 1.216 1.458", "H -1.809 2.317 2.287", "H -2.800 3.013 0.169", "H 3.820 -0.248 -2.525", "H 2.403 -2.039 -1.909", "H 1.905 -0.770 -3.844", "H -0.164 -1.697 0.783", "H 0.113 -0.291 2.566", "H -0.020 0.470 3.918", "H 1.293 1.433 2.340", "H 1.350 2.940 1.910", "H 0.925 1.595 0.387", "H 1.326 -2.592 -0.609", "H 0.224 -3.624 -0.310"], "saddle 4": ["O 0.185 -2.030 -0.443", "Ge 0.986 -0.597 -1.246", "Si 0.003 -0.144 -3.397", "Si 3.317 -0.880 -0.758", "Ge -2.486 1.731 -0.639", "O -1.794 1.564 3.076", "O 0.611 -2.148 2.270", "O 0.458 0.874 -0.197", "O 0.680 0.588 2.332", "H -0.761 -2.108 -0.649", "H 0.722 -0.960 -4.405", "H -1.429 -0.519 -3.353", "H 0.168 1.300 -3.687", "H 4.035 0.341 -1.194", "H 3.814 -2.066 -1.494", "H 3.457 -1.076 0.705", "H -3.520 0.686 -1.217", "H -3.262 2.079 0.705", "H -2.927 2.996 -1.476", "H -2.346 0.939 3.572", "H -2.282 1.714 2.244", "H 0.470 -2.188 1.293", "H 1.468 -2.573 2.420", "H -0.617 1.216 -0.378", "H 0.673 -0.398 2.424", "H 0.577 0.766 0.829", "H -0.200 0.894 2.662"], "the products' complex": ["O -0.375 -2.340 -1.318", "Ge -0.124 -0.550 -0.947", "Si 2.255 -0.459 -0.563", "Si -1.265 0.774 -2.598", "Ge 0.567 3.186 0.825", "O 0.226 -1.655 2.569", "O 0.514 -3.775 0.851", "O -3.056 1.565 0.780", "O -1.045 -0.258 0.593", "H -1.291 -2.552 -1.560", "H 2.886 0.433 -1.565", "H 2.808 -1.830 -0.699", "H 2.513 0.056 0.803", "H -2.655 0.272 -2.733", "H -1.272 2.195 -2.181", "H -0.551 0.630 -3.891", "H -0.836 3.751 0.544", "H 1.055 2.415 -0.413", "H 1.537 4.347 1.112", "H 0.419 -2.448 2.007", "H 1.092 -1.269 2.769", "H 1.426 -4.041 0.658", "H 0.194 -3.338 0.024", "H -2.615 2.428 0.778", "H -2.313 0.914 0.750", "H -0.612 -0.693 1.372", "H 0.518 2.240 2.035"], "saddle 5": ["O 1.779 -1.456 -1.559", "Ge 0.421 -0.247 -1.405", "Si -1.392 -1.505 -0.452", "Si 0.232 1.231 -3.294", "Ge -1.702 2.284 0.181", "O 1.221 0.861 -0.044", "O -0.787 0.146 3.241", "O 2.089 -2.744 0.879", "O 1.640 -0.347 2.077", "H 2.582 -1.093 -1.967", "H -2.665 -0.879 -0.875", "H -1.265 -1.510 1.021", "H -1.302 -2.889 -0.981", "H -1.208 1.481 -3.532", "H 0.948 2.491 -2.986", "H 0.841 0.565 -4.472", "H -2.432 1.668 1.466", "H -1.858 3.805 0.619", "H -2.976 2.234 -0.765", "H 0.470 1.512 0.151", "H 0.772 -0.261 2.548", "H -0.709 0.725 4.015", "H -1.299 0.669 2.594", "H 1.400 -3.425 0.911", "H 2.042 -2.375 -0.035", "H 1.431 0.346 0.883", "H 1.728 -1.289 1.780"]}, "notes_on_the_results": {"doubts": ["For saddle 5: the surface is so flat that the vibrations don't confirm it as a saddle."]}, "run_times": ["search by a learned potential (OrbMol-v2) plus a model of solvation (27 atoms): 697 s on 32 vCPUs (AMD EPYC).", "convergence of saddles, with the descents to their ends, by B3LYP-D4 in C-PCM water, in PySCF, 7 runs (27 atoms): 438 to 1,245 s each on 8 vCPUs (AMD EPYC, Intel Xeon).", "relaxation of the lowest candidates by B3LYP-D4 in C-PCM water, in PySCF, 7 runs (15 to 27 atoms): 44 to 658 s each on 8 vCPUs (AMD EPYC, Intel Xeon).", "vibrations by B3LYP-D4 in C-PCM water, in PySCF, 10 runs (27 atoms): 502 to 899 s each on 32 vCPUs (AMD EPYC, Intel Xeon).", "def2-TZVPD single points in PySCF, in four functionals in SMD water, and in ωB97M-V also in C-PCM and a vacuum, 17 runs (3 to 27 atoms): 18 to 1,475 s each on 4 vCPUs (AMD EPYC).", "search by a learned potential (OrbMol-v2) plus a model of solvation, 3 runs (12 to 15 atoms): 35 to 287 s each on 16 vCPUs (AMD EPYC).", "vibrations by B3LYP-D4 in C-PCM water, in PySCF, 2 runs (13 to 15 atoms): 110 to 187 s each on 16 vCPUs (AMD EPYC, Intel Xeon).", "relaxation of the lowest candidates by B3LYP-D4 in C-PCM water, in PySCF, 4 runs (3 to 13 atoms): 17 to 133 s each on 4 vCPUs (AMD EPYC).", "vibrations by B3LYP-D4 in C-PCM water, in PySCF, 3 runs (3 to 12 atoms): 7 to 235 s each on 4 vCPUs (AMD EPYC, Intel Xeon).", "search by a learned potential (OrbMol-v2) plus a model of solvation, 2 runs (3 to 5 atoms): 10 to 15 s each on 4 vCPUs (AMD EPYC)."]}